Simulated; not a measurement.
{"property": "XPS core-level shifts at a defect", "host": "rutile GeO₂", "formula": "GeO2", "space_group": "P4_2/mnm", "defect": "F on a site of O next to Si on a site of Ge", "symbol": "F_O–Si_Ge(+1)", "charge": 1, "series": ["Core-level shifts of Si in rutile GeO₂", "Core-level shifts of F in rutile GeO₂", "Core-level shifts of the host's atoms around a guest on a site of O next to Si on a site of Ge in rutile GeO₂"], "method": "Every value is calculated by DFT, and not measured, in the plane-wave PAW program VASP 6.6.1. The cell has 144 sites, on a lattice from r²SCAN in our DFT code, with one mean-value k-point, a cutoff of 410 eV, a finer grid for the density than usual and the PAW files F, Ge_d_GW, O and Si_GW. The start is the lowest state of this charge in an earlier search of many sites, shapes and spins, in r²SCAN and HSE06. Its relaxation is in the meta-GGA r²SCAN, as a closed shell. That state's bonds, charges and core levels are used to choose at most three atoms, within 5.5 Å of the defect. On that structure, r²SCAN, the screened hybrid HSE06 and the GGA PBEsol give each one's binding energy as the difference of two total energies (ΔSCF), without and with a whole core hole. Its electron leaves the cell, the valence electrons relax, and the atoms and the other core electrons are held. The hole has no spin, and there is no spin–orbit coupling. Such an energy holds a constant of the PAW file, so only its shift is given, from a reference in the same supercell. Our own code aligns each cell with the perfect one by its far atoms' core levels, and takes out the potential of a charged defect's images, as Kumagai and Oba's point charges (Phys. Rev. B 89, 195205) in the crystal's calculated static permittivity. Bader charges are from critic2, with the smooth valence density summed in the whole density's basins, so they can differ from all-electron ones. The warm-ups start from neutral atoms' density, which in a charged cell draws a harmless warning from VASP's mixer (BRMIX).", "definitions": "A positive shift is to a higher binding energy. It's that between two peaks of one sample, with one Fermi level, in the limit of few defects. A defect that moves the Fermi level also moves all the peaks together, which isn't counted. A charged defect's own potential is counted, with no screening by free carriers or by a nearby defect of the other sign. The initial-state part is from the Kohn–Sham core level in the ground state, and the screening part is the rest, which is negative where the electrons screen the hole better than at the reference. The final state is the one that an SCF with a closed shell reached, and there are no satellites, widths or intensities. Few atoms lie beside a dilute defect, so a shift doesn't show that its peak could be seen. A small v is a vacancy.", "lab_check": "This method missed its lab check, whose mark was a mean miss of 25%. On 36 shifts of a host's atom with one or two known bonds changed, r²SCAN's mean miss was 0.63 eV, or 56% of the measured shifts' mean size (59% in HSE06 and 52% in PBEsol). Of the 34 that were measured at 0.3 eV or more, it gave 33 the right sign and 1 almost no shift, but it gave the smaller shift of Si–H in silicon the wrong sign. All are lines of O, C, Si, Ge or As, so no metal's line was checked, and none was measured at a lone defect in a bulk crystal. They are of the same bond at a surface, at an interface or in a film, where its strain, screening and charge differ. Our shift was too large in 13 of the 14 where our defect was charged (mostly O–H), and too small in 15 of the 22 where it was neutral. On 6 shifts between two forms of a guest, mostly in heavily doped or implanted samples, r²SCAN's mean miss was 2.55 eV (89%), with every sign right. Most of that miss is from two shifts in SiO₂ between forms of opposite charge, which it made about 2.5 times too large.", "known_error": "In our tests in r²SCAN, a cell about twice as large moved 35 shifts at 16 charged defects by a mean 0.02 eV (1.5% of their mean size) and at most 0.08, and 12 shifts at 6 neutral ones by a mean 0.04 eV (6%) and at most 0.15, at a deep defect in silicon. A cutoff of 600 eV with harder PAW files for the light elements moved 20 shifts by a mean 0.01 eV (0.7%). Like atoms' core levels in the perfect cells differ by up to 0.04 eV, and mostly by under 0.01, so a shift of under 0.1 eV means little. Searching 61 defects again, with three times the random moves, found a lower state at 7 of their 183 stable charges (4%).", "notes": ["In our tests on a few gas molecules, the frozen core of this PAW file for Si made Si 2p shifts about 10% larger than all-electron ΔSCF's in PySCF with bonds to F or Cl, and about 20% with bonds to O."], "lines": [{"line": "Si 2p", "atom": "Si1", "which": "the defect's own Si", "neighbours_in_r²SCAN": "5 O at 1.70 to 1.77 Å and 1 F at 2.10 Å", "Bader_charge_in_r²SCAN_e": 3.25, "against": "the line of Si_Ge(0) in the same crystal", "shift_eV": {"r²SCAN": 0.48, "HSE06": 0.49, "PBEsol": 0.45}, "agreement_between_methods": "The three methods agree on the sign. They span 0.04 eV, or 8% of their mean size.", "parts_in_r²SCAN_eV": {"initial_state": 0.4, "screening": 0.08}, "alignment_and_images_included_in_r²SCAN_eV": 0.28, "reference_sites_in_r²SCAN": [{"neighbours": "6 O at 1.79 to 1.85 Å", "Bader_charge_e": 3.25}]}, {"line": "F 1s", "atom": "F2", "which": "the defect's own F", "neighbours_in_r²SCAN": "2 Ge at 2.01 Å, 1 Si at 2.10 Å and 5 O at 2.42 to 2.58 Å", "Bader_charge_in_r²SCAN_e": -0.8, "against": "the line of F_O(+1) in the same crystal", "shift_eV": {"r²SCAN": -0.17, "HSE06": -0.19, "PBEsol": -0.14}, "agreement_between_methods": "The three methods agree on the sign. They span 0.05 eV, or 30% of their mean size.", "parts_in_r²SCAN_eV": {"initial_state": -0.18, "screening": 0.01}, "alignment_and_images_included_in_r²SCAN_eV": 0.03, "reference_sites_in_r²SCAN": [{"neighbours": "3 Ge at 2.01 to 2.07 Å and 1 O at 2.40 Å", "Bader_charge_e": -0.77}]}, {"line": "O 1s", "atom": "O3", "which": "the O whose bonds the defect changes most, or one of several such, which is on or near a site of its own, 1.7 Å from the nearest part of the defect", "neighbours_in_r²SCAN": "1 Si at 1.70 Å and 2 Ge at 1.89 Å", "Bader_charge_in_r²SCAN_e": -1.43, "against": "the line of O in the perfect crystal", "shift_eV": {"r²SCAN": 0.86, "HSE06": 0.85, "PBEsol": 0.82}, "agreement_between_methods": "The three methods agree on the sign. They span 0.04 eV, or 5% of their mean size.", "parts_in_r²SCAN_eV": {"initial_state": 0.55, "screening": 0.31}, "alignment_and_images_included_in_r²SCAN_eV": 0.29, "reference_sites_in_r²SCAN": [{"neighbours": "3 Ge at 1.88 to 1.91 Å", "Bader_charge_e": -1.29}]}], "structure_in_r²SCAN": {"shape": "One Si lies on a 6-fold site of Ge, with 5 O at 1.70 to 1.77 Å and 1 F at 2.10 Å. One F lies on a 3-fold site of O, with 2 Ge at 2.01 Å, 1 Si at 2.10 Å and 5 O at 2.42 to 2.58 Å. Those two atoms are 2.10 Å apart.", "largest_force_eV_per_Å": 0.02, "triplet_above_the_closed_shell_at_this_structure_and_k_point_eV": 3.26, "nearest_and_most_shifted_atoms": {"columns": "atom, x, y and z (Å from the defect's middle), Bader charge (e), and initial-state shift (eV; F 1s, Ge 2p, O 1s and Si 2p) from its own site in the perfect crystal, or for one of the defect's own atoms from its reference", "rows": ["Si1 -0.743 -0.742 0.000 +3.25 +0.40", "F2 0.743 0.743 0.000 -0.80 -0.18", "O3 -1.944 -1.944 0.000 -1.43 +0.55", "O4 -1.414 0.227 1.323 -1.41 +0.34", "O5 0.227 -1.414 1.323 -1.41 +0.34", "O6 -1.414 0.227 -1.323 -1.41 +0.34", "O7 0.227 -1.414 -1.323 -1.41 +0.34", "Ge8 1.687 1.687 1.503 +2.59 +0.69", "Ge9 1.687 1.687 -1.503 +2.59 +0.69", "O10 2.454 2.454 0.000 -1.27 +0.69", "O11 0.288 2.944 1.426 -1.29 +0.42", "O12 2.944 0.288 1.426 -1.29 +0.42", "O13 0.288 2.944 -1.426 -1.29 +0.42", "O14 2.944 0.288 -1.426 -1.29 +0.42", "Ge15 -0.582 -0.582 2.826 +2.57 +0.38", "Ge16 -0.582 -0.582 -2.826 +2.57 +0.38", "O17 0.773 0.772 2.848 -1.28 +0.43", "O18 0.773 0.773 -2.848 -1.28 +0.43", "O19 2.498 2.497 2.916 -1.29 +0.45", "O20 2.497 2.497 -2.916 -1.29 +0.45"]}, "references": {"F_O(+1)": "One F lies on a 3-fold site of O, with 3 Ge at 2.01 to 2.07 Å and 1 O at 2.40 Å.", "Si_Ge(0)": "One Si lies on a 6-fold site of Ge, with 6 O at 1.79 to 1.85 Å."}, "primitive_cell_Å": ["0.0000 0.0000 2.8701", "4.4116 0.0000 0.0000", "0.0000 4.4116 0.0000"], "supercell_matrix": [[3, 0, 2], [-3, 2, 0], [-3, 0, 2]], "nearest_image_Å": 12.3}, "run_times": ["r²SCAN relaxation in VASP, with core levels and a triplet's single point, 3 runs (144 atoms): 639 to 982 s each on 16 vCPUs (AMD EPYC, Intel Xeon).", "r²SCAN relaxation of the perfect cell in VASP, with core levels (144 atoms): 446 s on 16 vCPUs (AMD EPYC).", "r²SCAN single point in VASP, and its Bader charges in critic2, 4 runs (144 atoms): 278 to 471 s each on 16 vCPUs (AMD EPYC, Intel Xeon).", "r²SCAN single points without a core hole and with each, in VASP, from a semilocal warm-up, 4 runs (144 atoms): 344 to 1,016 s each on 16 vCPUs (AMD EPYC, Intel Xeon).", "HSE06 single point without a core hole, in VASP, from a semilocal warm-up, 4 runs (144 atoms): 1,291 to 1,718 s each on 16 vCPUs (AMD EPYC, Intel Xeon).", "HSE06 single point with a core hole, in VASP, from a semilocal warm-up, 6 runs (144 atoms): 853 to 1,388 s each on 16 vCPUs (AMD EPYC, Intel Xeon).", "PBEsol single points without a core hole and with each, in VASP, from a semilocal warm-up, 4 runs (144 atoms): 307 to 664 s each on 16 vCPUs (AMD EPYC, Intel Xeon).", "PBEsol single point without a core hole, in VASP, from a semilocal warm-up (144 atoms): 263 s on 16 vCPUs (AMD EPYC)."]}